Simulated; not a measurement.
{"formula": "Mn2Pt8P", "space_group": "P4/mmm", "property": "electric field gradients and quadrupole couplings", "method": {"name": "r²SCAN", "program": "dft", "known_error": "In our tests on 74 crystals, none a known magnet or with a U, 83 quadrupole couplings lay typically 10% from the measured ones, but small ones can be far off, and in four salts with nearly degenerate d orbitals Fe's Mössbauer splittings were mostly 1.6 to 3 times too large."}, "notes": ["The gradients are for atoms at rest. Vzz is the tensor's principal value of largest size. A coupling is the size of eQVzz/h, for the isotope's tabulated quadrupole moment Q (Stone, IAEA, INDC(NDS)-0833, 2021). A site's number counts its element's sites in the structure's order.", "Spin–orbit coupling is left out, which can move the gradients at and beside Pt. In our tests it moved some heavy elements' by next to nothing, and Bi's in Bi₂Se₃ by over half.", "The gradients are those of the magnetic state, whose order, uneven filling of the orbitals or slight distortion can give a site a gradient or an asymmetry that the structure's symmetry forbids. Where it makes a site's atoms differ, the largest is given. An NQR line leaves out the hyperfine field of that order, which would split it.", "The remaining notes are on the crystal's structure and ground state.", "r²SCAN can give a metal moments that are too large, or that the real one lacks, and can choose the wrong order."], "caution": "Some of these results are doubtful; see the notes after them.", "structure": {"cell": {"a": 3.908, "c": 10.852}, "sites": [["Mn", "2g", 0, 0, 0.3191], ["Pt", "2e", 0, 0.5, 0.5], ["Pt", "2h", 0.5, 0.5, 0.3193], ["Pt", "4i", 0, 0.5, 0.1336], ["P", "1c", 0.5, 0.5, 0]], "relaxed_in": "r²SCAN", "starting_structure": "a guess, made by putting other elements into another crystal's structure, and relaxing or resizing it with learned potentials"}, "values": {"sites": {"Mn": {"Vzz_1e21_V_per_m2": 0.06, "asymmetry": 0.0, "Vzz_axis": "along c", "isotope": "55Mn", "quadrupole_coupling_size_MHz": 0.459, "highest_NQR_line_MHz": 0.138}, "Pt1": {"Vzz_1e21_V_per_m2": null}, "Pt2": {"Vzz_1e21_V_per_m2": null}, "Pt3": {"Vzz_1e21_V_per_m2": null}, "P": {"Vzz_1e21_V_per_m2": 1.38, "asymmetry": 0.0}}}, "ground_state": {"method": "r²SCAN", "program": "dft", "energy_above_hull_meV_per_atom": 5, "magnetic_order": "ferromagnetic"}, "notes_on_the_results": {"notes": ["In 10²¹ V/m², Vzz comes out as −2.28 (asymmetry 0.91) at Pt1, −2.98 (asymmetry 0.00) at Pt2 and +1.89 (asymmetry 0.42) at Pt3. That isn't given as a value, since it's what is left of large parts that cancel, on which our codes have disagreed.", "At Mn, a coarser mesh of k-points changes the gradient by 14%.", "By Löwdin's projections, Mn's d orbitals hold 5.47 electrons, and dxy + dx²−y² − (dxz + dyz)/2 − dz² is 0.00, with z along the axis of Vzz. These counts move charge from anions to cations, so they compare only between sites with like neighbours, and to about 0.03 electron. A positive imbalance makes Vzz more positive, but uneven p orbitals, which aren't counted, often outweigh it.", "At P, a coarser mesh of k-points may change the gradient by up to a quarter, or by 0.04 × 10²¹ V/m² where it is small.", "Where the asymmetry is near 1, Vzz's sign and axis say little."]}, "run_times": {"this_property": ["r²SCAN single point with electric field gradients, 2 runs (11 atoms, spin-polarised): 29 s (588 k-points) and 51 s (1,152 k-points) on 16 vCPUs (AMD EPYC).", "r²SCAN single point (11 atoms, 648 k-points, spin-polarised): 32 s on 16 vCPUs (AMD EPYC).", "Together these used 30 vCPU-minutes."]}}